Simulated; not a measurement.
{"formula": "Sr9Cu2Zn4O14", "space_group": "C2/m", "property": "refractive index and optical absorption", "method": {"name": "r²SCAN by independent particles, moved to HSE06's gap, without excitons, local fields, phonons or spin–orbit coupling", "program": "dft", "known_error": "In our tests on 54 crystals with direct gaps over 1.2 eV, it missed the refractive index measured below the gap by 3% on average, while Abbe numbers were about a quarter too high, and absorption near the edge was often only half the measured."}, "notes": ["The onsets share the error of HSE06's gap. In our tests on 80 compounds of Cu or Ag, HSE06 missed the measured gap by 0.35 eV on average, and was usually too narrow.", "The remaining notes are on the crystal's structure and ground state.", "r²SCAN binds monovalent Cu in oxides too weakly against divalent Cu and the metal, by about 0.1 eV for each Cu atom in our test against measurement. So it makes Cu₂O unstable against CuO and Cu, though the real one is stable.", "r²SCAN puts Cu's and Ag's filled d levels too high, so such a compound's gap is typically 0.8 to 1.5 eV too narrow, and can close."], "values": {"refractive_index_at_long_wavelengths": 1.89, "electronic_permittivity": 3.59, "refractive_index_at_589_nm": 1.94, "refractive_index_at_589_nm_by_polarisation": {"at 43° from c": 1.92, "at 34° from a": 1.93, "along b": 1.97}, "birefringence_at_long_wavelengths": 0.036, "birefringence_at_589_nm": 0.044, "abbe_number": 27, "onset_of_direct_absorption_at_1_per_μm_eV": 4.11, "onset_above_band_gap_eV": 0.48, "onset_of_direct_absorption_at_10_per_μm_eV": 4.69, "direct_absorption_at_589_nm_per_μm": 0, "efficiency_of_an_ideal_solar_cell_0.5_μm_thick_by_direct_absorption_percent": 0.1}, "structure": {"cell": {"a": 22.109, "b": 3.614, "c": 11.298, "beta": 98.62}, "sites": [["Sr", "2a", 0, 0, 0], ["Sr", "4i", 0.0096, 0, 0.3087], ["Sr", "4i", 0.1866, 0, 0.3977], ["Sr", "4i", 0.1862, 0, 0.7251], ["Sr", "4i", 0.1934, 0, 0.0703], ["Cu", "4i", 0.3933, 0, 0.1238], ["Zn", "4i", 0.3899, 0, 0.7972], ["Zn", "4i", 0.3975, 0, 0.4616], ["O", "4i", 0.0811, 0, 0.5906], ["O", "4i", 0.0936, 0, 0.1437], ["O", "4i", 0.2974, 0, 0.7689], ["O", "4i", 0.3033, 0, 0.4297], ["O", "4i", 0.3095, 0, 0.0986], ["O", "4i", 0.4114, 0, 0.6355], ["O", "4i", 0.4748, 0, 0.1497]], "relaxed_in": "r²SCAN", "starting_structure": "a measured one from the Crystallography Open Database"}, "ground_state": {"method": "r²SCAN", "program": "dft", "energy_above_hull_meV_per_atom": 2, "magnetic_order": "none"}, "notes_on_the_results": {"notes": ["Every transition is moved up by 1.34 eV, which makes the least direct gap 3.68 eV, as in HSE06. The band gap in HSE06 is 3.63 eV, and without phonons nothing is absorbed between the two.", "The transition across r²SCAN's least direct gap, at Γ, is weak: its Kane energy 2|p|²/m is 0.01 eV, as a mean over polarisations. The first transition at that point whose mean Kane energy is 1 eV or more lies 0.84 eV higher.", "Direct absorption that is under 1 per μm, but can still matter in a thick piece, begins at the least direct gap of 3.68 eV.", "Some polarisation reaches 1 per μm at 4.08 eV, and at 4.49 eV all of them do, a spread of 0.40 eV. The first polarisation lies nearly perpendicular to the ab plane and the last along b, 90° apart.", "Up to 11 eV, the mean ε₂, smoothed, has peaks of 2.7 at 5.1 eV, 2.8 at 6.0 eV and 3.6 at 9.7 eV."]}, "run_times": {"this_property": ["HSE06 single point with band energies (29 atoms, 40 k-points, bands at 2 k-points): 33 s on 32 vCPUs (AMD EPYC).", "r²SCAN single point with independent-particle optics (29 atoms, 40 k-points, 138 empty bands): 35 min on 4 vCPUs (AMD EPYC).", "r²SCAN single point with independent-particle optics (29 atoms, 40 k-points, 1 k-point for the optics, 88 empty bands): 22 s on 16 vCPUs (AMD EPYC).", "Together these used 2.7 vCPU-hours."]}}